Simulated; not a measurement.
{"property": "adsorption energy", "adsorbate": "Ga(tBu)3", "adsorbate_name": "tris(tert-butyl)gallium", "adsorbate_formula": "C12H27Ga", "surface": "bare Cu(111)", "series": ["Adsorption of compounds of Ga on bare Cu(111), changing the ligands", "Adsorption of Ga(tBu)3 on the metals, nitrides and oxides that meet in selective deposition, changing the surface"], "definition": "The energy of the slab with one adsorbate, less those of the relaxed clean slab and the free adsorbate, so that a negative one means binding. It has no zero-point, thermal or spin–orbit term.", "method": "Plane-wave PAW DFT, with a dipole correction and Gaussian smearing of 0.2 eV, extrapolated to none. r²SCAN+rVV10 relaxed the slabs at a cutoff of 570 eV with a shifted 2×2 mesh, and their energies are single points with a shifted 3×3 mesh. rev-vdW-DF2 and vdW-DF2 each relaxed the lowest structure and its references again, with no search of its own (so a looser form may be lower in it) and with the slab scaled to its own lattice, at 510 eV (570 for vdW-DF2). The free adsorbate is in a box, at Γ with 0.01 eV of smearing, relaxed from a conformer that the learned potential OrbMol chose. The DFT code's cutoffs are the middle of a smooth edge, and its single points have its search for lower electronic states. The slab's runs have no spin.", "slab": "The slab was cut from the bulk crystal, with 4 atomic layers. The lowest 2 are held at the bulk's places. Its pattern was then repeated in a wider cell. Its cell has 108 Cu, and one adsorbate on one side, which is 0.67 per nm².", "search": "The learned potential PET-MAD with D3 and another learned potential proposed poses from 240 starts and 48 further moves. DFT took a few steps in 10 trials, and went on to relax 4. The search was for the whole molecule, and didn't look for its reactions, whose products may lie much lower. Starts were put in contact, so a barrier may lie between the gas and a structure here.", "known_errors": "Against 16 measured energies of NH₃ and small organic molecules on Cu, Ag, Au and Pt, r²SCAN+rVV10 failed our check. It missed them by 0.22 eV on average (31% of their mean), always binding too strongly, and changes between like cases by 0.22 eV (42%). The other methods' errors in the energies were 11% in rev-vdW-DF2, 34% in vdW-DF2 and 55% in RPBE (4 cases). None of those adsorbates had Ga. Against the RPA on its own structures, on Cu, Ru, Mo and TiN, r²SCAN+rVV10 bound molecules more strongly by 0.42 eV on average (44%, in 38 cases), and atoms and radicals by 0.45 eV (12%, in 17). rev-vdW-DF2 did so by 21% and 13%. In 70 random cases, two searches that were at least as thorough as this one differed by over 0.05 eV in five (by up to 1.2 eV, or about 50%), and in a sixth only one of them found a minimum with the molecule whole. So a lower structure is missed in a few per cent or more. In 25 cases, 1.3 to 2 times the area moved the energy by 0.02 eV on average (1%), and 0.19 at most. On ten metallic faces two more held layers moved CO's and O's energies by 0.06 eV on average (2%), and by 0.13 at most.", "adsorption_energy_eV": {"r²SCAN+rVV10": -1.12, "rev-vdW-DF2": -0.84, "vdW-DF2": -0.73}, "agreement": "The 3 functionals agree on the sign. They span 0.39 eV, or 35% of r²SCAN+rVV10's value.", "log10_of_the_desorption_rate_per_s": {"about": "Only an estimate, which takes the binding energy for the barrier. Its prefactor of 1e16 per second is assumed, and could be off by two or three powers of ten. Each 0.1 eV of error in the energy is about another, and r²SCAN+rVV10 mostly binds too strongly, so the true rate is probably higher, and may lie outside the range. A reaction may come first.", "150 °C": {"r²SCAN+rVV10": 3, "range_over_the_functionals": [3, 7]}, "300 °C": {"r²SCAN+rVV10": 6, "range_over_the_functionals": [6, 10]}}, "in_r²SCAN+rVV10": {"geometry": {"about": "A bond here is a distance within 0.4 Å of the sum of two covalent radii, or 0.3 Å with H, and a partial one within about 0.7 Å.", "binding": "Its H is near enough to the surface's Cu for a long or partial bond.", "bonds_to_the_surface": {"adsorbate H (which had bonds to 1 C) to surface Cu": {"ang": [2.06], "bond_index_ICOBI": [0.03]}}, "height_of_its_lowest_C_over_the_outermost_Cu_ang": 3.13, "its_most_changed_bonds_free_and_adsorbed_ang": {"C–H": [[1.092, 1.106], [1.095, 1.106], [1.095, 1.106], [1.092, 1.097]], "Ga–C": [[2.016, 2.029], [2.016, 2.029], [2.016, 2.028]], "C–C": [[1.535, 1.523], [1.535, 1.523], [1.53, 1.538], [1.53, 1.538]]}, "largest_move_in_the_slab_but_for_H_ang": {"Cu": 0.02}, "shortest_distance_to_its_periodic_images_ang": 5.66}, "parts_of_the_energy_eV": {"straining_the_slab": 0.0, "straining_the_adsorbate": 0.1, "between_its_periodic_images_without_the_slab": -0.01, "joining_the_two_in_those_shapes": -1.21}, "rVV10's_term_within_the_whole_eV": -0.83, "bader_charges_e": {"net_on_the_adsorbate's_atoms": -0.08, "at_its_closest_bonds_before_and_after": {"adsorbate H (which had bonds to 1 C)": [-0.03, -0.06], "surface Cu": [-0.03, 0.02]}}, "dipole_of_the_free_adsorbate_debye": 0.08, "work_function_clean_and_covered_eV": [4.94, 4.48], "d_band_centre_of_the_clean_site_from_the_fermi_level_eV": {"Cu": -2.6}, "structure": {"about": "In Å, from the slab's nearest atom, with z along the outward normal.", "cell_ang": [[13.081, 0.0, 0.0], [-6.541, 11.329, 0.0], [0.0, 0.0, 30.0]], "adsorbate": ["Ga 2.91 0.00 3.67", "C 4.49 -2.48 3.13", "C 3.33 -1.96 3.97", "C 3.73 -2.04 5.45", "C 2.13 -2.87 3.73", "H 5.40 -1.89 3.22", "H 4.72 -3.52 3.38", "H 4.21 -2.48 2.06", "H 2.94 -1.69 6.12", "H 3.94 -3.09 5.72", "H 4.64 -1.47 5.66", "H 2.40 -3.92 3.94", "H 1.78 -2.83 2.69", "H 1.28 -2.63 4.37", "C 5.79 0.77 3.74", "C 4.39 1.35 3.97", "C 4.26 1.74 5.45", "C 4.27 2.62 3.13", "H 5.93 0.45 2.70", "H 6.55 1.53 3.94", "H 5.99 -0.09 4.38", "H 3.31 2.24 5.66", "H 4.34 0.88 6.12", "H 5.06 2.44 5.72", "H 5.06 3.34 3.38", "H 4.41 2.38 2.06", "H 3.30 3.12 3.22", "C -0.04 -0.12 3.12", "C 0.99 0.62 3.96", "C 0.80 2.12 3.73", "C 0.72 0.31 5.45", "H 0.01 -1.21 3.22", "H 0.10 0.12 2.05", "H -1.06 0.20 3.38", "H 1.44 2.73 4.38", "H -0.24 2.40 3.94", "H 1.01 2.40 2.69", "H -0.29 0.65 5.72", "H 1.42 0.81 6.12", "H 0.76 -0.76 5.66"], "nearest_atoms_of_the_slab": ["Cu 0.00 0.00 0.00", "Cu 4.36 -2.52 0.00", "Cu 4.36 2.52 0.00", "Cu 2.18 -3.78 0.00", "Cu 0.00 2.53 0.00", "Cu 6.55 1.26 0.00", "Cu 2.18 -1.25 0.00", "Cu 2.18 1.26 0.00", "Cu 4.36 0.00 0.00", "Cu 0.00 -2.52 -0.01", "Cu 2.18 3.78 -0.01", "Cu 6.55 -1.25 -0.01", "Cu -2.19 1.26 -0.01", "Cu 6.55 3.78 -0.01", "Cu 4.36 -5.04 -0.01", "Cu 4.36 5.05 -0.01", "Cu -2.19 -1.26 -0.01", "Cu 6.55 -3.78 -0.01"]}}, "as_the_other_functionals_relaxed_it": {"rev-vdW-DF2": {"lattice_longer_by_percent": 1.3, "distance_from_its_H_to_Cu_ang": 2.18}, "vdW-DF2": {"lattice_longer_by_percent": 5.4, "binding": "No atom of it is within bonding distance of the surface, and it has no ordinary hydrogen bond.", "distance_from_its_H_to_Cu_ang": 2.48}}, "orbital_levels_from_the_vacuum_eV": {"about": "An empty level within 1.2 eV of the vacuum is left out.", "r²SCAN+rVV10": {"free_adsorbate": {"highest_filled": -5.4, "lowest_empty": -1.4}}}, "runs_below": "They are those on the slab with its adsorbate, and any that ran out of memory. The references' had like inputs, and are left out with their warnings. The first steps were stopped after six on purpose, which the DFT code can call a failure.", "run_times": ["run in the DFT code that needed more memory, 2 runs: 42 to 128 s each on 8 vCPUs (AMD EPYC).", "relaxations with a learned potential, and not DFT (148 atoms): 40 s on one shared H100.", "search for poses with the learned potential PET-MAD-S 1.6.0 and D3 (148 atoms): 3,132 s on 16 vCPUs (AMD EPYC).", "r²SCAN+rVV10 first steps from several poses in the DFT code, 3 runs (148 atoms): 1,072 to 3,116 s each on 8 vCPUs (AMD EPYC).", "r²SCAN+rVV10 relaxation, 4 runs (148 atoms): 323 to 1,304 s each on 8 vCPUs (AMD EPYC).", "r²SCAN+rVV10 single point, 2 runs (148 atoms): 590 to 1,238 s each on 16 vCPUs (AMD EPYC).", "rev-vdW-DF2 relaxation (148 atoms): 533 s on 8 vCPUs (AMD EPYC).", "rev-vdW-DF2 single point (148 atoms): 93 s on 32 vCPUs (Intel Xeon).", "vdW-DF2 relaxation (148 atoms): 514 s on 16 vCPUs (AMD EPYC).", "vdW-DF2 single point (148 atoms): 106 s on 32 vCPUs (AMD EPYC)."]}